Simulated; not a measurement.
{"formula": "BaSnTe3", "space_group": "C2/m", "property": "band gap", "method": {"name": "HSE06, without phonons or spin–orbit coupling, but for the values that name the coupling", "program": "dft", "known_error": "In our tests on 150 semiconductors to which it gave 1 to 4 eV, HSE06 missed the measured gap by 0.3 eV on average, and was up to about 1 eV too narrow in ionic ones."}, "notes": ["The change that spin–orbit coupling makes to the gap is from HSE06 made self-consistent with it.", "In our tests on 16 gaps under 4 eV, HSE06 with the coupling was 0.2 eV narrower than measured on average, and it can be 1 eV narrower in an ionic crystal.", "Coordinates of k are in the reciprocal axes of the conventional cell."], "values": {"band_gap_eV": 1.04, "gap_type": "indirect", "valence_top_at": "zone-boundary point k = (1, 0, 0)", "conduction_bottom_at": "Γ", "least_direct_gap_eV": 1.14, "least_direct_gap_at": "Γ", "band_gap_with_spin_orbit_eV": 0.92, "gap_type_with_spin_orbit": "direct, or nearly so", "least_direct_gap_with_spin_orbit_eV": 0.92}, "structure": {"cell": {"a": 13.956, "b": 10.715, "c": 5.178, "beta": 90.73}, "sites": [["Ba", "4i", 0.2132, 0, 0.7853], ["Sn", "4g", 0, 0.3204, 0], ["Te", "4i", 0.3934, 0, 0.2721], ["Te", "8j", 0.1427, 0.2099, 0.2839]], "relaxed_in": "r²SCAN+rVV10", "starting_structure": "a calculated one from the Alexandria database"}, "ground_state": {"method": "r²SCAN+rVV10", "program": "dft", "energy_above_hull_meV_per_atom": 97, "band_gap_eV": 0.7, "band_gap_with_spin_orbit_eV": 0.61, "magnetic_order": "none"}, "run_times": {"this_property": ["HSE06 single point with band energies (10 atoms, 45 k-points, bands at 8 k-points): 31 s on 16 vCPUs (AMD EPYC).", "HSE06 single point (10 atoms, 12 k-points): 10 s on 16 vCPUs (AMD EPYC).", "HSE06+SOC single point (10 atoms, 12 k-points): 54 s on 16 vCPUs (AMD EPYC).", "Together these used 25 vCPU-minutes."]}}